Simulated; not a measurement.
{"formula": "Ba6Bi2SbI3", "space_group": "C2/m", "property": "Bader charges", "method": {"name": "r²SCAN+rVV10, with Bader's analysis of the density", "program": "our DFT code", "known_error": "In our tests on over 100 crystals, our DFT code's and VASP's mean charges of an element differed by 0.01 e in the median, and by about 0.3 e at most, in perchlorates, where our DFT code's match a calculation with all the electrons."}, "notes": ["A Bader charge is not an oxidation state: in a salt it's usually smaller, and in an alloy it also counts how the atoms share the space.", "Our own script averages the atoms' charges, and gives any maximum of the density on a bond between two like atoms of a non-metal or metalloid to those atoms.", "The values leave out spin–orbit coupling.", "The remaining notes are on the crystal's structure and ground state.", "The ground state's two gaps alone don't show whether spin–orbit coupling has inverted the bands.", "Without spin–orbit coupling, the gap in r²SCAN+rVV10 of a compound of Pb, Bi or Po can be far wider than the real one, as it is in PbTe and Bi₂Te₃.", "With spin–orbit coupling a gap in r²SCAN+rVV10 is usually too narrow, unless the bands are inverted, so it needn't be nearer the real one than the gap without."], "values": {"mean_charges_e": {"Ba": 1.34, "Bi": -1.81, "Sb": -1.86, "I": -0.85}, "mean_basin_volumes_Å3": {"Ba": 31.7, "Bi": 62.3, "Sb": 60.2, "I": 58.1}}, "structure": {"cell": {"a": 8.811, "b": 15.259, "c": 8.685, "beta": 109.76}, "sites": [["Ba", "4i", 0.2567, 0, 0.7786], ["Ba", "8j", 0.2391, 0.1652, 0.2215], ["Bi", "4g", 0, 0.3333, 0], ["Sb", "2a", 0, 0, 0], ["I", "2d", 0, 0.5, 0.5], ["I", "4h", 0, 0.167, 0.5]], "relaxed_in": "r²SCAN+rVV10", "starting_structure": "a calculated one from the Alexandria database"}, "ground_state": {"method": "r²SCAN+rVV10", "program": "our DFT code", "energy_above_hull_meV_per_atom": 0, "magnetic_order": "none"}, "run_times": {"this_property": ["Our DFT code, r²SCAN+rVV10 single point with Bader charges (12 atoms, 80 k-points): 24 s on 16 vCPUs (Intel Xeon)."]}}